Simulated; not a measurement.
{"formula": "WMo2Te2Se4", "space_group": "P3m1", "property": "point defect", "of": {"defect": "Se vacancy", "site": ["Se", "1a", 0, 0, 0.3891]}, "method": {"name": "DD-RSH-CAM supercell at one k-point, with the atoms held where r²SCAN+rVV10 left them after a search in PBEsol, and corrected for its size", "program": "VASP 6.6.1, with our DFT code for the band gap and the permittivities, and pydefect 0.10.1 for the correction", "known_error": "Seven anion vacancies' levels were 0.2 eV from measured ones on average."}, "notes": ["The remaining notes are on the crystal's structure and ground state.", "Without spin–orbit coupling, a narrow gap in r²SCAN+rVV10 of a compound of Sb, Te, Hg or Tl can be too wide as well as too narrow."], "caution": "Some of these results are doubtful; see the notes after them.", "structure": {"cell": {"a": 3.375, "c": 20.897}, "sites": [["W", "1a", 0, 0, 0], ["Mo", "1b", "1/3", "2/3", 0.3109], ["Mo", "1b", "1/3", "2/3", 0.6703], ["Te", "1a", 0, 0, 0.5813], ["Te", "1a", 0, 0, 0.7593], ["Se", "1a", 0, 0, 0.2327], ["Se", "1a", 0, 0, 0.3891], ["Se", "1b", "1/3", "2/3", 0.0784], ["Se", "1b", "1/3", "2/3", 0.9215]], "relaxed_in": "r²SCAN+rVV10", "starting_structure": "a calculated one from the Alexandria database"}, "values": {"stable_charges": null, "transition_levels": null}, "ground_state": {"method": "r²SCAN+rVV10", "program": "our DFT code", "energy_above_hull_meV_per_atom": 39, "magnetic_order": "none"}, "notes_on_the_results": {"notes": ["Charges from +2 to −2 were calculated, in a supercell of 81 atoms whose images lie 10.1 Å apart. There, at one mean-value k-point, away from Γ, VASP relaxed eleven defect structures with PBEsol, and then, with r²SCAN+rVV10, the best at each charge that the defect held. A relaxation stops, often at its first step in the second functional, once it is predicted to gain under 4 meV more in the first or 8 meV in the second, and that gain is counted. One that runs out of steps may have up to 50 meV left. The size correction (after Kumagai and Oba) uses a static permittivity taken as 6.2 to 17.3 by axis. In our DFT code's perturbation theory with r²SCAN a polar vibration is too near zero in frequency to fix the permittivity, and that vibration is taken as real and very soft. Of three sites it is on the one that is lowest at a charge of +2, by 0.08 and 0.37 eV in PBEsol. Its other charges were started only there, and on another site its levels may differ. Of the four sites that Se has, only three were calculated.", "VASP then ran DD-RSH-CAM on three of the defect's structures and on the perfect cell, with the atoms held. Those are the states that were stable in r²SCAN or might become so, and the hybrid hasn't tested any other charge. The valence-band top is the perfect cell's highest level, moved by r²SCAN's step from its k-point to the true top, and the gap of 0.8 eV is DD-RSH-CAM's by our DFT code. These values leave out spin–orbit coupling, which narrows the ground state's gap by 0.05 eV. DD-RSH-CAM's share of exact exchange falls from 100% at short range to 8% at long range, which is the inverse of the crystal's electronic permittivity, and is half way between at 0.4 Å. Where a band edge is made of d levels whose shell isn't full, DD-RSH-CAM's gap can be far too wide: by 1 to 3 eV in the monoxides from MnO to NiO (Liu et al., 2020, J. Phys.: Condens. Matter 32, 015502). In our tests it is 0.7 eV too wide in TiO₂, whose shell is empty, and in LiCoO₂, whose cobalt has no moment, it is 6.5 eV where HSE06 gives 4.2.", "Its levels in DD-RSH-CAM aren't settled, since not every run finished soundly.", "Counting from the valence-band top, the study from r²SCAN+rVV10's energies, in HSE06's gap of 0.9 eV, has (0/−1) at 0.55 eV. That puts (0/−1) 0.31 eV below HSE06's conduction-band bottom.", "These further numbers aren't settled. By DD-RSH-CAM's own states, at 0 and −1, (0/−1) lies 0.26 eV above the valence-band top."]}, "run_times": {"this_property": ["Our DFT code, r²SCAN DFPT permittivity and Born charges with their ground state (9 atoms, 242 k-points, 1,296-point k-mesh for the field's response in a reduced basis): 10 min on 16 vCPUs (Intel Xeon).", "Our DFT code, RPA@r²SCAN dielectric matrix at one q-point with its ground state (9 atoms, 9 k-points, 860 empty bands, 150 eV screening cutoff): 39 s on 16 vCPUs (Intel Xeon).", "Our DFT code, DD-RSH-CAM single point, 2 runs (9 atoms, 144 k-points): 2.7 to 3.3 min each on 16 vCPUs (Intel Xeon).", "Our DFT code, DD-RSH-CAM's screened stand-in single point with band energies (9 atoms, 144 k-points, bands at 4 k-points): 4.0 min on 16 vCPUs (Intel Xeon).", "Our DFT code, r²SCAN single point, 2 runs (9 atoms): 12 s (98 k-points) and 15 s (242 k-points) on 4 vCPUs (AMD EPYC).", "Our DFT code, r²SCAN single point with band energies, 3 runs (9 atoms, 144 k-points): from 14 s (bands at 25 k-points) to 32 s (bands at 102 k-points) on 4 vCPUs, summing to 68 s.", "Our DFT code, HSE06 single point with band energies (9 atoms, 144 k-points, bands at 4 k-points): 3.8 min on 16 vCPUs (Intel Xeon).", "Our DFT code, HSE06 single point (9 atoms, 144 k-points): 1.9 min on 16 vCPUs (Intel Xeon).", "Our DFT code, r²SCAN DFPT Γ-point phonons, permittivity and Born charges with their ground state (9 atoms, 242 k-points, 1,296-point k-mesh for the field's response in a reduced basis): 17 min on 16 vCPUs (Intel Xeon).", "pydefect, finite-size charge corrections, 12 runs: 2 to 4 s each on 4 vCPUs (AMD EPYC), summing to 38 s.", "Its runs, timed or not, include those on the perfect crystal, and the semilocal search for the defect's structures."]}}